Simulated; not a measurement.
{"material": "amorphous SiO₂/largely crystalline HfO₂ with an oxide layer of 75% Zr and 25% Nd", "family": "dipole layers between amorphous silica and largely crystalline hafnia", "design": {"dopant": "Zr", "codopant": "Nd", "share": 25}, "added_cations_1e14_per_cm2": {"Nd": 1.81, "Zr": 5.44}, "method": "Learned potentials made this structure. NEP89 quenched the two films, and PET-MAD relaxed them, and then, with every mass set to 25 u, melted the middle of the stack at 5000 K, held it at 3200 K for 4.5 ps, cooled it to 1400 K in 9 ps and then to 100 K, and relaxed it. r²SCAN in our DFT code at 500 eV (PAW, Γ point, dipole correction) then relaxed it for up to 12 steps, towards 0.12 eV/Å. Atoms tagged 0 stayed where the potentials put them, and those tagged 2 moved as one body. The undoped stacks' and crystalline oxides' values were calculated beforehand in our DFT code, with the same PAW files. A threshold shift is the vacuum step of a blank, which is the same stack with a layer of HfO₂, less this stack's. The learned potential is poor for open 4f shells, so it melted La in place of Nd, and only the DFT relaxation tells the two apart. There Nd is trivalent, with its 4f electrons held in the core, so their levels are left out of the gap.", "check_against_measurements": "This method missed its check: for six elements, differences between mean shifts were 0.32 V off, where 0.25 was allowed and predicting no change gives 0.44. That supports a large change's direction, and not its size. The other quantities are unchecked. No measured shift was compared for Nd. No measured shift was compared for Zr.", "limits": "There is no silicon channel, gate metal or fixed charge, and the layer was put at the interface by hand. The potentials have no explicit long-range electrostatics. PET-MAD's energies favour large dipoles more than r²SCAN's do, so it probably exaggerates differences between layers. The slab's free faces can set its gap. The melt's height is fixed by an assumed volume for each oxide, which the added thickness mostly repeats.", "note": "This is one small glass. Its step scatters from glass to glass by 0.6 to 1.2 V, depending on the layer, so only the mean of many is a prediction. A state's shares are as our DFT code divides it among the atoms, and another division would give other shares.", "caution": "Some of these results are doubtful; see the notes after them.", "zero_of_the_shifts": "The blank only adds HfO₂ to HfO₂, which should shift nothing, yet its vacuum step lies 0.26 ± 0.05 V from that of the stack with no layer, for an unknown cause. So the zero of these shifts is unsure by about that much, and those from the blank were mostly more negative than the measured ones. This layer's mean shift is negative from the blank and positive from the stack with no layer, so the calculation doesn't show which way it moves a threshold.", "threshold_shift_of_all_cells_V": {"mean": -0.208, "standard_error": 0.073, "cells": 128, "mean_from_the_stack_with_no_layer": 0.056}, "r2SCAN": {"vacuum_step_hafnia_less_silica_eV": 0.354, "slab_gap_eV": 3.368, "highest_filled_state_shares": {"Si": 0.0, "O": 0.95, "Hf": 0.05, "Zr": 0.0, "Nd": 0.0}, "lowest_empty_state_shares": {"Si": 0.09, "O": 0.5, "Hf": 0.02, "Zr": 0.02, "Nd": 0.37}, "threshold_shift_V": -2.207, "largest_force_left_eV_per_angstrom": 0.107, "dopants": {"Nd": {"effective_coordination_number": 4.09, "oxygen_bond_angstrom": 2.329, "share_of_its_oxygens_on_Si": 0.56, "share_of_its_oxygens_on_Hf": 0.56}, "Zr": {"effective_coordination_number": 5.03, "oxygen_bond_angstrom": 2.067, "share_of_its_oxygens_on_Si": 0.25, "share_of_its_oxygens_on_Hf": 0.67}}, "Si_O_Si_bridges": 43, "oxygens_on_one_Si": 10, "O_O_bonds": 0}, "structure_from_the_learned_potentials": {"cell_angstrom": [10.5, 10.5, 29.0], "elements": "Si Si Si O O O O O Si O O O O O O O O O Si O Si O O O Si O O O O O Si O Si O O Si Si O Si Si Si O O O Si O O O Si O O Si O Si Si O O O O O O O O Si O O O Si Si O Si Si Hf O O Hf Hf O Hf O O O O O O Hf O Hf O Hf Hf O O Hf Hf O O O O Hf O O Hf O O O O Hf Hf Hf O Hf O O O O O Hf O O O O O Hf O Hf Hf O Hf O O O Hf O Hf O O O O O Hf O O O O Zr O Nd O O O Zr Zr O O Zr O O O O Nd O Zr Zr O O O", "tags": "10100011001001011011010010101011010110001111011001101101000110010101100012212221222112122222121212221112112111221111212111212122111122222121112111111111111111111111111", "positions_angstrom": [[6.251, 9.232, 10.364], [5.356, 6.507, 5.758], [5.646, 1.335, 9.021], [4.18, 5.397, 5.597], [1.628, 4.806, 5.526], [1.114, 8.47, 7.692], [5.142, 1.901, 10.446], [4.85, 3.625, 12.182], [8.049, 5.33, 5.97], [6.78, 2.412, 8.423], [3.058, 1.636, 12.219], [6.089, 2.103, 5.906], [2.906, 4.525, 7.821], [1.299, 10.161, 12.532], [0.042, 10.028, 5.894], [8.452, 3.402, 11.928], [5.654, 5.916, 11.66], [6.75, 5.894, 5.165], [2.832, 5.594, 9.043], [7.69, 8.65, 10.824], [1.043, 8.726, 6.1], [5.547, 7.966, 9.627], [2.514, 9.02, 5.541], [9.442, 9.755, 8.226], [0.346, 1.822, 9.422], [4.476, 9.098, 7.444], [1.846, 7.673, 12.248], [7.927, 3.803, 6.478], [8.271, 6.219, 11.968], [8.487, 1.21, 6.675], [0.308, 4.751, 10.41], [1.511, 1.028, 10.226], [0.017, 8.71, 8.85], [0.14, 4.895, 11.968], [3.513, 2.834, 5.884], [1.573, 1.114, 11.856], [9.246, 1.933, 11.878], [0.571, 7.324, 5.44], [4.574, 1.642, 6.258], [4.758, 7.742, 8.278], [4.611, 2.028, 12.011], [9.429, 1.562, 10.251], [6.382, 10.421, 9.246], [5.517, 1.366, 13.169], [0.358, 5.767, 5.879], [0.721, 3.37, 9.67], [0.688, 9.024, 10.268], [5.62, 6.753, 7.341], [9.351, 6.058, 8.404], [1.403, 5.793, 9.793], [9.268, 4.98, 9.611], [4.083, 9.208, 5.864], [3.839, 4.968, 10.158], [2.853, 6.991, 13.334], [9.804, 0.37, 7.098], [9.584, 7.432, 9.156], [4.896, 7.964, 5.139], [0.142, 5.61, 7.499], [4.504, 1.344, 7.862], [0.33, 2.038, 12.382], [3.09, 5.487, 12.717], [0.369, 1.413, 7.802], [4.37, 0.25, 5.44], [4.285, 5.101, 11.744], [9.456, 5.36, 5.143], [4.299, 7.669, 13.317], [3.315, 7.041, 8.445], [0.757, 8.766, 11.872], [8.255, 7.842, 12.118], [8.207, 6.273, 7.29], [3.06, 4.377, 6.198], [7.349, 2.369, 6.887], [9.123, 4.858, 13.422], [9.932, 5.237, 23.805], [6.435, 8.044, 23.86], [8.082, 10.442, 19.677], [1.185, 9.195, 23.429], [9.934, 10.487, 23.806], [8.182, 3.944, 23.434], [1.763, 6.915, 17.631], [1.184, 7.725, 22.039], [1.182, 5.201, 21.847], [2.932, 5.237, 23.8], [6.963, 8.19, 16.629], [2.941, 9.222, 19.997], [2.934, 1.361, 22.33], [4.718, 1.23, 18.22], [8.185, 9.194, 23.434], [6.43, 2.794, 23.861], [6.432, 1.358, 22.336], [1.183, 3.945, 23.428], [8.181, 2.473, 22.047], [8.196, 6.139, 14.74], [2.934, 6.611, 22.33], [8.111, 4.832, 19.725], [4.692, 10.45, 21.848], [6.398, 1.189, 20.208], [2.934, 8.047, 23.856], [4.689, 5.201, 21.849], [4.684, 3.945, 23.431], [2.661, 3.916, 19.37], [4.81, 3.749, 18.02], [3.183, 7.745, 18.689], [8.184, 7.724, 22.044], [1.443, 1.295, 18.019], [6.516, 6.307, 20.196], [8.182, 5.198, 21.85], [3.078, 2.596, 17.719], [0.884, 4.771, 19.766], [4.95, 0.187, 16.363], [4.686, 7.725, 22.042], [9.931, 1.359, 22.333], [2.985, 6.375, 20.185], [9.797, 3.745, 20.066], [2.488, 3.97, 16.414], [6.434, 3.788, 19.911], [8.183, 10.449, 21.851], [6.475, 2.442, 18.27], [6.433, 5.235, 23.808], [9.92, 0.752, 20.172], [3.235, 1.241, 16.156], [4.445, 9.229, 17.844], [1.182, 10.45, 21.846], [10.15, 7.457, 18.306], [9.936, 8.046, 23.857], [4.638, 10.418, 19.759], [4.687, 9.195, 23.431], [1.181, 2.474, 22.039], [1.297, 0.15, 19.673], [6.642, 10.234, 14.992], [7.688, 0.855, 18.013], [0.88, 9.154, 18.319], [6.435, 6.608, 22.334], [4.684, 2.475, 22.041], [9.933, 6.61, 22.332], [6.434, 10.485, 23.809], [2.935, 10.487, 23.799], [8.188, 6.238, 18.18], [2.931, 2.797, 23.854], [0.064, 5.115, 17.767], [4.643, 4.966, 19.629], [8.665, 8.675, 18.892], [9.934, 2.796, 23.858], [6.299, 9.167, 19.803], [9.76, 9.809, 15.472], [6.633, 7.664, 18.521], [5.342, 9.749, 11.562], [1.358, 10.22, 16.119], [8.164, 3.473, 14.656], [2.984, 1.223, 20.234], [6.091, 1.983, 16.133], [7.131, 1.705, 14.428], [1.452, 5.538, 16.108], [8.393, 1.009, 12.854], [9.776, 7.188, 16.358], [8.376, 8.393, 15.302], [10.143, 6.449, 20.114], [3.998, 9.719, 14.898], [7.368, 8.342, 13.388], [7.945, 3.782, 17.751], [7.003, 4.624, 10.589], [9.79, 8.339, 12.425], [5.383, 9.307, 13.534], [8.819, 5.091, 16.445], [4.808, 6.563, 18.323], [10.407, 4.779, 15.02], [2.157, 6.894, 14.773]]}, "structure_after_r2SCAN": {"cell_angstrom": [10.5, 10.5, 29.0], "elements": "Si Si Si O O O O O Si O O O O O O O O O Si O Si O O O Si O O O O O Si O Si O O Si Si O Si Si Si O O O Si O O O Si O O Si O Si Si O O O O O O O O Si O O O Si Si O Si Si Hf O O Hf Hf O Hf O O O O O O Hf O Hf O Hf Hf O O Hf Hf O O O O Hf O O Hf O O O O Hf Hf Hf O Hf O O O O O Hf O O O O O Hf O Hf Hf O Hf O O O Hf O Hf O O O O O Hf O O O O Zr O Nd O O O Zr Zr O O Zr O O O O Nd O Zr Zr O O O", "tags": "10100011001001011011010010101011010110001111011001101101000110010101100012212221222112122222121212221112112111221111212111212122111122222121112111111111111111111111111", "positions_angstrom": [[6.321, 9.242, 10.336], [5.356, 6.507, 5.758], [5.663, 1.323, 9.01], [4.18, 5.397, 5.597], [1.628, 4.806, 5.526], [1.114, 8.47, 7.692], [5.172, 1.896, 10.422], [4.992, 3.679, 12.106], [8.049, 5.33, 5.97], [6.78, 2.412, 8.423], [3.178, 1.665, 12.23], [6.089, 2.103, 5.906], [2.906, 4.525, 7.821], [1.394, 10.184, 12.466], [0.042, 10.028, 5.894], [8.572, 3.355, 11.942], [5.717, 5.979, 11.501], [6.75, 5.894, 5.165], [2.831, 5.598, 9.038], [7.758, 8.628, 10.774], [1.043, 8.726, 6.1], [5.549, 8.013, 9.61], [2.514, 9.02, 5.541], [9.442, 9.755, 8.226], [0.435, 1.824, 9.404], [4.476, 9.098, 7.444], [1.968, 7.701, 12.151], [7.927, 3.803, 6.478], [8.36, 6.203, 11.918], [8.487, 1.21, 6.675], [0.349, 4.748, 10.352], [1.648, 1.072, 10.181], [0.017, 8.71, 8.85], [0.252, 4.883, 11.908], [3.513, 2.834, 5.884], [1.707, 1.139, 11.816], [9.388, 1.911, 11.865], [0.571, 7.324, 5.44], [4.574, 1.642, 6.258], [4.758, 7.742, 8.278], [4.729, 2.074, 12.002], [9.539, 1.536, 10.242], [6.441, 10.426, 9.202], [5.702, 1.458, 13.119], [0.358, 5.767, 5.879], [0.771, 3.387, 9.592], [0.707, 9.061, 10.24], [5.62, 6.753, 7.341], [9.351, 6.058, 8.404], [1.388, 5.835, 9.735], [9.28, 4.954, 9.585], [4.083, 9.208, 5.864], [3.797, 4.95, 10.156], [3.002, 7.083, 13.259], [9.804, 0.37, 7.098], [9.597, 7.424, 9.158], [4.896, 7.964, 5.139], [0.142, 5.61, 7.499], [4.504, 1.344, 7.862], [0.475, 2.083, 12.326], [3.241, 5.546, 12.725], [0.369, 1.413, 7.802], [4.37, 0.25, 5.44], [4.376, 5.145, 11.682], [9.456, 5.36, 5.143], [4.442, 7.762, 13.21], [3.315, 7.041, 8.445], [0.843, 8.782, 11.835], [8.334, 7.825, 12.074], [8.207, 6.273, 7.29], [3.06, 4.377, 6.198], [7.349, 2.369, 6.887], [9.324, 4.881, 13.423], [10.256, 5.448, 23.687], [6.76, 8.255, 23.743], [8.406, 10.647, 19.558], [1.51, 9.406, 23.312], [10.258, 10.698, 23.688], [8.507, 4.156, 23.316], [2.021, 6.99, 17.624], [1.508, 7.937, 21.921], [1.507, 5.412, 21.729], [3.257, 5.449, 23.683], [7.295, 8.277, 16.51], [3.252, 9.398, 19.9], [3.258, 1.573, 22.213], [5.001, 1.418, 18.112], [8.51, 9.406, 23.316], [6.755, 3.006, 23.744], [6.757, 1.57, 22.218], [1.508, 4.157, 23.311], [8.506, 2.685, 21.93], [8.477, 6.223, 14.658], [3.259, 6.823, 22.213], [8.418, 5.01, 19.649], [5.016, 10.662, 21.73], [6.705, 1.388, 20.075], [3.259, 8.259, 23.738], [5.014, 5.413, 21.731], [5.008, 4.156, 23.314], [2.984, 4.116, 19.284], [5.121, 3.947, 17.918], [3.461, 7.933, 18.572], [8.509, 7.936, 21.927], [1.721, 1.503, 17.925], [6.84, 6.505, 20.078], [8.507, 5.409, 21.733], [3.385, 2.808, 17.642], [1.211, 5.003, 19.656], [5.146, 0.366, 16.267], [5.011, 7.937, 21.925], [10.256, 1.57, 22.216], [3.311, 6.576, 20.073], [10.137, 3.974, 19.987], [2.791, 4.177, 16.337], [6.729, 3.981, 19.836], [8.507, 10.66, 21.734], [6.762, 2.614, 18.213], [6.758, 5.447, 23.69], [10.248, 0.925, 20.049], [3.486, 1.466, 16.045], [4.711, 9.424, 17.727], [1.506, 10.662, 21.729], [10.44, 7.65, 18.183], [10.261, 8.258, 23.739], [4.943, 10.598, 19.653], [5.012, 9.406, 23.314], [1.506, 2.685, 21.922], [1.622, 0.337, 19.571], [6.795, 10.332, 14.933], [8.058, 1.093, 17.908], [1.248, 9.335, 18.157], [6.76, 6.82, 22.217], [5.009, 2.687, 21.924], [10.257, 6.821, 22.215], [6.759, 10.696, 23.692], [3.26, 10.699, 23.682], [8.519, 6.42, 18.099], [3.256, 3.009, 23.737], [0.324, 5.222, 17.654], [4.954, 5.175, 19.524], [8.988, 8.893, 18.749], [10.258, 3.008, 23.741], [6.616, 9.374, 19.657], [9.985, 9.944, 15.378], [6.957, 7.842, 18.422], [5.458, 9.813, 11.537], [1.572, 10.51, 16.114], [8.405, 3.521, 14.625], [3.295, 1.417, 20.102], [6.346, 2.119, 16.048], [7.356, 1.769, 14.38], [1.681, 5.69, 16.03], [8.586, 0.943, 12.827], [10.107, 7.295, 16.23], [8.684, 8.485, 15.18], [10.485, 6.686, 19.987], [4.152, 9.836, 14.844], [7.484, 8.368, 13.344], [8.236, 3.951, 17.709], [7.137, 4.573, 10.688], [9.888, 8.307, 12.401], [5.537, 9.375, 13.51], [9.1, 5.215, 16.408], [5.112, 6.781, 18.22], [10.663, 4.839, 14.944], [2.327, 7.076, 14.704]]}, "notes_on_the_results": {"known_limit": "Where our DFT code holds a lanthanide's 4f shell in the core, it uses pslibrary's PAW files with an added f projector. That projector was set by agreement with VASP, so a repeat in VASP isn't wholly independent. "}, "run_times": ["melt and quench of 2 cells with the learned potential PET-MAD, 64 runs (167 atoms): 2,151 to 5,577 s each on 4 vCPUs (AMD EPYC, Intel Xeon).", "r²SCAN relaxation in our DFT code, 128 runs (167 atoms): 138 to 775 s each on 16 vCPUs (AMD EPYC, Intel Xeon).", "HSE06 single point in our DFT code, 4 runs (167 atoms): 468 to 963 s each on 16 vCPUs (AMD EPYC, Intel Xeon)."]}